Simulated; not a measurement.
{"formula": "InSb", "space_group": "P6_3mc", "property": "effective masses", "method": {"name": "r²SCAN+rVV10 without spin–orbit coupling or phonons, as the bare bands' conductivity masses, averaged over each edge's carriers at 300 K", "program": "The DFT code and BoltzTraP2 26.3.1"}, "notes": ["A carrier's mass is the harmonic mean over directions.", "The distance to the next band is the least at one k-point, among the states within 0.1 eV of the edge.", "A density-of-states mass gives the effective density of states at 300 K, and can lie under the conductivity mass where a band isn't parabolic.", "Spin–orbit coupling on its heavy atoms can change the masses markedly.", "Spin–orbit coupling splits a degenerate valence top, and can make the holes' density-of-states mass lighter.", "The remaining notes are on the crystal's structure and ground state.", "A real form can lie above another if it is made at high pressure or temperature. DFT can also misrank two forms, as r²SCAN puts rutile above anatase, and hcp Co above bcc.", "With spin–orbit coupling a gap in r²SCAN+rVV10 is usually too narrow, so it needn't be nearer the real one than the gap without."], "caution": "Some of these results are doubtful; see the notes after them.", "values": {"electron_mass_mₑ": 0.019, "electron_masses_by_direction_mₑ": {"in the ab plane": 0.018, "along c": 0.022}, "electron_density_of_states_mass_mₑ": 0.016, "effective_density_of_conduction_states_at_300_K_per_cm3": 5e+16, "conduction_bottom_at": "Γ", "distance_to_the_next_conduction_band_eV": 0.38, "hole_mass_mₑ": 0.48, "hole_masses_by_direction_mₑ": {"in the ab plane": 0.43, "along c": 0.65}, "hole_density_of_states_mass_mₑ": 0.75, "effective_density_of_valence_states_at_300_K_per_cm3": 1.6e+19, "valence_top_at": "Γ", "distance_to_the_next_valence_band_eV": 0.0}, "measured": ["Measured on InSb (zinc blende, F-43m): electron mass 0.013 m_e (microwave cyclotron resonance).", "Measured on InSb (cubic, F-43m): electron mass 0.014 m_e.", "Measured on InSb (F-43m): electron mass 0.0145 m_e.", "Measured on InSb (phase not stated): electron mass 0.0139 m_e (10 to 60 K, band edge).", "Measured on InSb (zincblende, F-43m): hole mass 0.4 m_e (300 K).", "Measured on InSb (F-43m): hole mass 0.42 m_e.", "Measured on InSb (phase not stated): hole mass 0.4 m_e (4 K).", "Measured on InSb (F-43m): hole mass 0.4 m_e (density-of-states).", "Measured on InSb (F-43m): hole mass 0.39 m_e.", "Measured on InSb (F-43m): hole mass 0.4 m_e."], "structure": {"cell": {"a": 4.598, "c": 7.575}, "sites": [["In", "2b", "1/3", "2/3", 0], ["Sb", "2b", "1/3", "2/3", 0.3738]], "relaxed_in": "r²SCAN+rVV10", "starting_structure": "a calculated one from the Materials Project"}, "ground_state": {"method": "r²SCAN+rVV10", "program": "dft", "energy_above_hull_meV_per_atom": 9, "magnetic_order": "none"}, "notes_on_the_results": {"notes": ["Two bands meet at the valence top.", "Spin–orbit coupling may invert these bands, which would make these masses false.", "The remaining notes are on the crystal's structure and ground state.", "The crystal lies 9 meV per atom above another structure of this formula, a measured one (COD 1538815) in space group F-43m.", "In r²SCAN+rVV10, a gap as narrow as this crystal's is often half the real one, or less."], "on_the_method": {"known_error": "Spin–orbit coupling takes much of this crystal's gap, so these masses can be far off, which our tests don't cover."}}, "run_times": {"this_property": ["r²SCAN+rVV10 single point with band energies, 4 runs (4 atoms, 196 k-points): from 8 s (bands at 22 k-points) to 15 s (bands at 59 k-points) on 4 vCPUs, summing to 47 s.", "r²SCAN+rVV10 single point with band energies, 2 runs (4 atoms, 196 k-points, bands at 320 k-points): 7 to 12 s each on 16 vCPUs.", "BoltzTraP2, band interpolation and Boltzmann transport (4 atoms, 5 bands, 140 irreducible k-points): 19 s on 4 vCPUs (AMD EPYC).", "Together these used 9.5 vCPU-minutes."]}}